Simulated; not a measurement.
{"material": "amorphous Sc₀.₈Y₀.₂O₁.₅ on InGaAs₂", "family": "amorphous insulators on silicon, germanium and other cubic channels", "design": {"channel": "InGaAs2", "host": "Sc", "guest": "Y", "share": 0.2, "nitrogen": 0}, "what": "one cell of amorphous Sc₀.₈Y₀.₂O₁.₅", "formula": "Sc32Y8O60", "method": "Quenched from the melt with the learned potential PET-MAD, which also gave the vibrations, and relaxed with its cell in r²SCAN (our DFT code). The gap with vibrations is from one snapshot, so its difference from the gap at rest is noisy. A gap is at Γ. It passes over one filled level for every 20 anions, and up to as many empty ones that are spread over fewer than ten atoms. Our DFT code is version 0.2.0, and VASP is version 6.6.1, in our patched build r10. PET-MAD gives forces in two ways, as the gradient of its energy and by a quicker direct prediction, which needn't agree with it. This cell was quenched with the gradient, and the glasses in the method's own check against measurements with the direct forces. The optical permittivity is from r²SCAN in VASP.", "check_against_measurements": {"summary": "This method failed its check, against internal photoemission from one group on 12 channels and photoemission from seven groups on silicon. Between channels, a change in the insulator's conduction edge over the channel's valence edge was 0.68 eV off (root mean square), where 0.5 was allowed and predicting no change gives 0.70. A change of insulator was 0.69 eV off for electrons, against 0.64, and 0.87 for holes, against 0.92. Without silica, both were about twice as far off as predicting no change. Against internal photoemission, the conduction edges of insulators other than silica lay 0.5 eV too low on silicon, on average, and 0.5 eV too high on germanium. Barriers for holes were 0.7 eV too high on average, and Al₂O₃'s and HfO₂'s on silicon 0.9 to 2.3 eV too high. Nine of the alloy channels weren't compared, SiGe among them. The channel's gap, which the barrier for electrons subtracts, is unchecked, as are the density, the permittivity and the bonds.", "properties": {}}, "caveats": ["By our own rule, a cell is partly crystallised if its cations' strongest Bragg peak is over half a perfect crystal's. Glassy ones have 0.15 to 0.4 of it, and some lie between.", "The hybrid's gaps of these glasses can miss those of real films by about 2 eV either way. Silica's is 9.9 eV against a measured 8.9 (Afanas'ev and Stesmans, 2000)."], "quench_ps": 14.1, "partly_crystallised": false, "density_g_cm3": 3.97, "optical_permittivity_zz": 4.034, "gap_ev": {"r2scan": 4.331, "hse06": 5.519, "dielectric_dependent_pbe0": 6.257, "dielectric_dependent_pbe0_with_vibrations": 6.083}, "cations": {"Sc": {"anions_around": 5.75, "median_bond_angstrom": 2.096}, "Y": {"anions_around": 6.375, "median_bond_angstrom": 2.283}}, "largest_force_left_ev_angstrom": 0.036, "structure_from_learned_potential": {"lattice_angstrom": [[10.925, 0.0, 0.0], [0.0, 10.925, 0.0], [0.0, 0.0, 10.925]], "sites_fractional": [["Y", 0.0908, 0.5575, 0.8421], ["Y", 0.7482, 0.5569, 0.9964], ["O", 0.0635, 0.6868, 0.9972], ["Sc", 0.1566, 0.0555, 0.9603], ["Sc", 0.0179, 0.2088, 0.4796], ["O", 0.1766, 0.4291, 0.156], ["Sc", 0.4682, 0.2236, 0.7238], ["Sc", 0.8069, 0.2329, 0.1933], ["O", 0.8145, 0.1704, 0.7575], ["O", 0.1276, 0.1302, 0.6146], ["Sc", 0.823, 0.9218, 0.5032], ["O", 0.8458, 0.8383, 0.1368], ["Y", 0.2067, 0.7828, 0.1103], ["Sc", 0.3994, 0.6965, 0.8119], ["O", 0.8764, 0.5795, 0.4225], ["O", 0.2175, 0.8829, 0.553], ["O", 0.0761, 0.6573, 0.239], ["Y", 0.2229, 0.5368, 0.3229], ["O", 0.4066, 0.8811, 0.7706], ["O", 0.9917, 0.8928, 0.3592], ["Sc", 0.1112, 0.7476, 0.6191], ["Sc", 0.2602, 0.9973, 0.6927], ["Y", 0.5331, 0.9381, 0.6139], ["O", 0.9707, 0.1528, 0.2875], ["O", 0.6122, 0.9475, 0.9935], ["O", 0.3402, 0.6667, 0.2278], ["O", 0.5569, 0.5996, 0.9193], ["O", 0.397, 0.0938, 0.5818], ["Sc", 0.7551, 0.2214, 0.5865], ["O", 0.8654, 0.943, 0.8523], ["Sc", 0.294, 0.5086, 0.6093], ["O", 0.6846, 0.3841, 0.148], ["Sc", 0.8271, 0.7273, 0.7201], ["O", 0.4704, 0.342, 0.8687], ["Sc", 0.6628, 0.8887, 0.1579], ["Sc", 0.312, 0.3364, 0.0275], ["Sc", 0.7243, 0.0501, 0.8845], ["Y", 0.6497, 0.665, 0.4976], ["O", 0.9785, 0.6253, 0.6809], ["Sc", 0.4485, 0.0101, 0.9252], ["O", 0.2099, 0.1393, 0.3588], ["O", 0.5644, 0.736, 0.1744], ["Sc", 0.8714, 0.2906, 0.8906], ["Sc", 0.7881, 0.4633, 0.3069], ["Sc", 0.44, 0.8029, 0.3083], ["Sc", 0.5211, 0.3876, 0.299], ["O", 0.0554, 0.9481, 0.0777], ["O", 0.3324, 0.3252, 0.6365], ["O", 0.4461, 0.427, 0.1262], ["O", 0.5203, 0.9682, 0.2634], ["O", 0.756, 0.8021, 0.378], ["O", 0.7101, 0.273, 0.3532], ["O", 0.3298, 0.6882, 0.9796], ["O", 0.3066, 0.9575, 0.0339], ["O", 0.4901, 0.7873, 0.4788], ["O", 0.0321, 0.1787, 0.8719], ["O", 0.9512, 0.8588, 0.6257], ["Sc", 0.161, 0.9617, 0.4054], ["Sc", 0.9036, 0.7192, 0.2967], ["O", 0.3703, 0.4273, 0.4156], ["O", 0.7055, 0.8337, 0.6244], ["Sc", 0.6161, 0.1075, 0.3481], ["O", 0.3068, 0.1249, 0.8327], ["O", 0.1187, 0.4352, 0.6714], ["O", 0.1218, 0.9476, 0.8063], ["O", 0.9429, 0.4563, 0.9528], ["Y", 0.3519, 0.0786, 0.1997], ["Y", 0.1763, 0.273, 0.7606], ["O", 0.8988, 0.3337, 0.5458], ["O", 0.9365, 0.3676, 0.2034], ["O", 0.4517, 0.5726, 0.6781], ["O", 0.8986, 0.0868, 0.5464], ["O", 0.5687, 0.0752, 0.7856], ["O", 0.7129, 0.3941, 0.8842], ["O", 0.8303, 0.7015, 0.8968], ["O", 0.2738, 0.8999, 0.2814], ["O", 0.1615, 0.6086, 0.5014], ["O", 0.6059, 0.3156, 0.6445], ["Sc", 0.4589, 0.6151, 0.0825], ["Sc", 0.0132, 0.5236, 0.1177], ["O", 0.4583, 0.21, 0.3327], ["O", 0.842, 0.5889, 0.1753], ["O", 0.7531, 0.0515, 0.2294], ["O", 0.6238, 0.5202, 0.363], ["Sc", 0.5927, 0.4735, 0.7559], ["O", 0.6658, 0.0572, 0.5113], ["Sc", 0.9334, 0.9863, 0.215], ["Sc", 0.5879, 0.3046, 0.0064], ["Sc", 0.3289, 0.2418, 0.4691], ["Sc", 0.9993, 0.492, 0.5411], ["O", 0.2148, 0.4103, 0.9013], ["O", 0.111, 0.3632, 0.4078], ["O", 0.7145, 0.5866, 0.6717], ["O", 0.2316, 0.6614, 0.7338], ["Sc", 0.1039, 0.2757, 0.2352], ["O", 0.2076, 0.1914, 0.0974], ["O", 0.4665, 0.1684, 0.0499], ["Sc", 0.9705, 0.0362, 0.7253], ["Sc", 0.9384, 0.8254, 0.9762], ["O", 0.7692, 0.1881, 0.0095]]}, "structure_after_r2scan": {"lattice_angstrom": [[10.938, 0.113, 0.15], [0.113, 10.906, -0.147], [0.15, -0.147, 10.91]], "sites_fractional": [["Y", 0.0797, 0.558, 0.8367], ["Y", 0.7499, 0.5572, 0.9983], ["O", 0.067, 0.684, 0.9997], ["Sc", 0.1581, 0.0547, 0.9606], ["Sc", 0.0206, 0.2115, 0.4804], ["O", 0.1775, 0.4256, 0.1566], ["Sc", 0.4678, 0.2277, 0.7275], ["Sc", 0.8041, 0.2308, 0.1913], ["O", 0.817, 0.1654, 0.7579], ["O", 0.1298, 0.1287, 0.6149], ["Sc", 0.8268, 0.9247, 0.5029], ["O", 0.8478, 0.8355, 0.1367], ["Y", 0.2066, 0.7829, 0.1144], ["Sc", 0.3919, 0.699, 0.8099], ["O", 0.8702, 0.5812, 0.423], ["O", 0.22, 0.8818, 0.5495], ["O", 0.0771, 0.6537, 0.2389], ["Y", 0.2244, 0.5354, 0.3213], ["O", 0.4068, 0.8825, 0.7671], ["O", 0.9936, 0.892, 0.3574], ["Sc", 0.1137, 0.7493, 0.6192], ["Sc", 0.2632, 0.9966, 0.6901], ["Y", 0.537, 0.9407, 0.6128], ["O", 0.9681, 0.1525, 0.2888], ["O", 0.6131, 0.9445, 0.9898], ["O", 0.3411, 0.6674, 0.2303], ["O", 0.561, 0.5969, 0.9205], ["O", 0.4001, 0.0946, 0.5807], ["Sc", 0.7576, 0.2202, 0.5896], ["O", 0.8656, 0.9351, 0.849], ["Sc", 0.2959, 0.5054, 0.6069], ["O", 0.6827, 0.3867, 0.1491], ["Sc", 0.8274, 0.7363, 0.7245], ["O", 0.4641, 0.3439, 0.8754], ["Sc", 0.6629, 0.8875, 0.1535], ["Sc", 0.3098, 0.3364, 0.0243], ["Sc", 0.7236, 0.0474, 0.882], ["Y", 0.6591, 0.6677, 0.4984], ["O", 0.9775, 0.6307, 0.6776], ["Sc", 0.4492, 0.0112, 0.9237], ["O", 0.2066, 0.1434, 0.3633], ["O", 0.5676, 0.7335, 0.1706], ["Sc", 0.869, 0.2869, 0.8929], ["Sc", 0.7867, 0.4643, 0.3043], ["Sc", 0.4422, 0.8027, 0.3097], ["Sc", 0.5229, 0.3874, 0.3], ["O", 0.0554, 0.9473, 0.0763], ["O", 0.3317, 0.324, 0.6411], ["O", 0.4444, 0.425, 0.128], ["O", 0.5209, 0.9673, 0.2641], ["O", 0.7576, 0.8072, 0.3778], ["O", 0.704, 0.275, 0.3493], ["O", 0.3323, 0.6897, 0.9821], ["O", 0.3075, 0.9568, 0.0325], ["O", 0.4967, 0.7894, 0.4782], ["O", 0.0306, 0.1747, 0.8737], ["O", 0.9544, 0.8619, 0.6226], ["Sc", 0.1582, 0.9645, 0.4086], ["Sc", 0.9047, 0.7179, 0.2958], ["O", 0.3658, 0.4269, 0.4228], ["O", 0.7097, 0.8398, 0.6258], ["Sc", 0.6156, 0.1068, 0.3496], ["O", 0.3046, 0.1264, 0.8347], ["O", 0.1138, 0.4313, 0.6682], ["O", 0.1248, 0.9447, 0.8028], ["O", 0.9396, 0.4542, 0.9503], ["Y", 0.3522, 0.0789, 0.1992], ["Y", 0.1725, 0.2738, 0.7632], ["O", 0.8959, 0.3357, 0.5483], ["O", 0.9347, 0.3631, 0.1949], ["O", 0.4496, 0.5689, 0.6816], ["O", 0.9053, 0.088, 0.5438], ["O", 0.5687, 0.0769, 0.7854], ["O", 0.7107, 0.3915, 0.8852], ["O", 0.8397, 0.6955, 0.8985], ["O", 0.275, 0.9036, 0.2817], ["O", 0.1618, 0.6068, 0.5018], ["O", 0.607, 0.3159, 0.6494], ["Sc", 0.4592, 0.6132, 0.0816], ["Sc", 0.0175, 0.5199, 0.113], ["O", 0.4579, 0.2101, 0.3321], ["O", 0.8442, 0.587, 0.1756], ["O", 0.7522, 0.0511, 0.2263], ["O", 0.6209, 0.5223, 0.3654], ["Sc", 0.5956, 0.4796, 0.7589], ["O", 0.6713, 0.0599, 0.5111], ["Sc", 0.933, 0.9846, 0.217], ["Sc", 0.5843, 0.3075, 0.0082], ["Sc", 0.3308, 0.2378, 0.4724], ["Sc", 0.9975, 0.4931, 0.538], ["O", 0.2057, 0.4126, 0.9044], ["O", 0.0999, 0.3702, 0.4033], ["O", 0.7141, 0.5948, 0.6766], ["O", 0.2278, 0.6613, 0.7353], ["Sc", 0.0989, 0.2756, 0.2338], ["O", 0.2076, 0.1897, 0.0963], ["O", 0.4663, 0.167, 0.0482], ["Sc", 0.9736, 0.0347, 0.7242], ["Sc", 0.9423, 0.8236, 0.9764], ["O", 0.7644, 0.186, 0.0085]]}, "run_times": ["r²SCAN and HSE06 on the channel's crystal in our DFT code (8 atoms): 279 s on 16 vCPUs (AMD EPYC).", "melt and quench of the insulator on the channel with PET-MAD, 10 runs (250 atoms): 659 to 1,429 s each on 16 vCPUs (AMD EPYC, Intel Xeon).", "r²SCAN relaxation of the stack in our DFT code, 10 runs (250 atoms): 231 to 443 s each on 16 vCPUs (AMD EPYC, Intel Xeon).", "melt, quench and vibrations of the glass with PET-MAD, on its energy's gradient, 6 runs (100 atoms): 3,482 to 4,461 s each on 4 vCPUs (AMD EPYC).", "r²SCAN relaxation of the glass in our DFT code, 6 runs (100 atoms): 92 to 617 s each on 16 vCPUs (AMD EPYC, Intel Xeon).", "levels of the glass in our DFT code, once with HSE06 and twice with dielectric-dependent PBE0, 6 runs (100 atoms): 216 to 330 s each on 16 vCPUs (AMD EPYC, Intel Xeon)."]}